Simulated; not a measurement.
{"formula": "Ta2IrSe6", "space_group": "C2/m", "property": "Bader charges", "method": {"name": "r²SCAN+rVV10, with Bader's analysis of the density", "program": "our DFT code", "known_error": "In our tests on over 100 crystals, our DFT code's and VASP's mean charges of an element differed by 0.01 e in the median, and by about 0.3 e at most, in perchlorates, where our DFT code's match a calculation with all the electrons."}, "notes": ["Sites are numbered by element in the order of the structure's list, and are given only where an element's atoms differ by 0.05 e or more.", "A Bader charge is not an oxidation state: in a salt it's usually smaller, and in an alloy it also counts how the atoms share the space.", "Our own script averages the atoms' charges, and gives any maximum of the density on a bond between two like atoms of a non-metal or metalloid to those atoms.", "Electrons between the atoms, as in an electride, count as an atom's unless the density has a maximum there.", "The values leave out spin–orbit coupling."], "values": {"mean_charges_e": {"Ir": 0.08, "Ta": 1.83, "Se": -0.62}, "charges_of_unlike_sites_e": {"Se1": -0.88, "Se2": -0.6, "Se3": -0.39}, "mean_basin_volumes_Å3": {"Ir": 16.9, "Ta": 13.1, "Se": 26.3}}, "structure": {"cell": {"a": 15.902, "b": 3.538, "c": 7.618, "beta": 110.3}, "sites": [["Ir", "2a", 0, 0, 0], ["Ta", "4i", 0.3501, 0, 0.6974], ["Se", "4i", 0.1674, 0, 0.5639], ["Se", "4i", 0.1697, 0, 0.0761], ["Se", "4i", 0.4858, 0, 0.2267]], "relaxed_in": "r²SCAN+rVV10", "starting_structure": "a calculated one from the Alexandria database"}, "ground_state": {"method": "r²SCAN+rVV10", "program": "our DFT code", "energy_above_hull_meV_per_atom": 76, "magnetic_order": "none"}, "run_times": {"this_property": ["Our DFT code, r²SCAN+rVV10 single point with Bader charges (9 atoms, 525 k-points): 22 s on 16 vCPUs (AMD EPYC)."]}}